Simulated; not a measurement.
{"series": "XPS lines: the vacancy at site 208 in a stack of SiO₂ on Si(001) (model 3), and in stacks of the same bonding, by the stack's biaxial strain", "what_changes": "the stack's biaxial strain. The atom with the hole differs too, as each member says", "about": "These values are gathered from the members' own records, and the series may have further members that aren't given here. A pair of members is compared in the methods that have both. The methods disagree on it if two put it in opposite orders, each by more than any stated margin, and it's otherwise too close to tell if one is within that margin. Signs are counted likewise. A percentage is null where the mean size is within the margin. Agreement between methods doesn't show that they're right.", "quantities": [{"quantity": "the change that the defect makes in an atom's O 1s binding energy, in eV, with the defect in charge 0", "methods_and_checks": ["XPS binding energies by ΔSCF in VASP 6.6.1, with plane waves to 420 eV and PAW potentials, in the screened hybrid HSE06, the meta-GGA r²SCAN and the GGA PBEsol, each self-consistent. A binding energy is the total energy with one core electron taken from one atom, less the ground state's, with the atoms held. The valence electrons relax about the hole. The hole is spherical and has no spin, and the other core electrons are frozen, so there are no multiplets, spin–orbit splittings, satellites or widths. The structures were relaxed beforehand in our DFT code's HSE06. The runs have the one k-point (¼, ¼, ¼). The electron leaves the cell, and the hole's periodic images are removed by this study's own solution of Komsa and Pasquarello's model, with the layers' calculated optical permittivities. That leaves a lone hole at its nearest interface, with the thick layer on each side going on for ever, and with any layer of under 8.5 Å between them as it is. No layer has free carriers. The defect has the lowest form that a search found near its site, from starts that were built by rule or proposed by learned potentials. It's named as it was built, and its bonds show what it became. Only a few of the added and near atoms have a hole. Most near ones were picked for a bond to an added atom or for the largest change of their potential in our DFT code, so they aren't typical. Each charge has the spin that a search for lower electronic states found in our DFT code, and keeps it with the hole. Of the charges that stayed at the defect, those given are up to three that HSE06 has lowest as the Fermi level crosses the gap of Si, with the one at its top, and the neutral one of a bare O vacancy. None under −4 was tried, and those over +4 only for some impurities and added protons. The defect's own images are removed by that model too, with static permittivities, and its cell is lined up with the clean stack at the far atoms. Each binding energy is calculated as a difference from the same line in a gas, and put on an absolute scale by the measured O 1s at 539.9 eV in H₂O (as given in Huang, J. Chem. Theory Comput., 20, 7990, 2024). A shift uses no measured value. The valence edge of Si is its bulk's, at the layer's middle in the clean stack, in each functional's own bands, and a crystal's includes spin–orbit coupling. Its distance from this cell's last filled level is our DFT code's, with r²SCAN's for PBEsol. A measurement from the Fermi level is higher by that level's height over the edge. Against measurements, this study's HSE06 values (r²SCAN's at metals) were off on average by 0.32 eV (28.4%) in 55 shifts of atoms at interfaces or defects (with the right sign in 50 of the 51 of 0.3 eV or more), 0.33 eV (12.1%) in 16 shifts between layers (with the right sign in 16 of the 16 of 0.3 eV or more) and 0.42 eV (42% of a typical shift of 1 eV) in 38 lines counted from another element's or from a metal's Fermi level. Our marks are 25% with nine right signs in ten for each of the first two groups, and 0.5 eV for the third. By those, the first misses. Without GeO₂'s values, whose miss led us to change Ge's PAW file, the first group was 0.29 eV (26.6%) off, and the first misses. 49 more measured values have no calculated one. A measured peak's assignment to a bonding is itself often inferred, and some were measured on another shell, as Ga's and Ge's 3d. Of the shifts in the first two groups, O's 12 were 0.50 eV (32.1%) off. As a test of the frozen core, HSE06's shifts between gas molecules were set against all-electron ΔSCF in PySCF: O 1s was, on average over 15 shifts, 0.02 eV (1%) off. Each value is one atom's, in one small model, and atoms of one bonding differ by a few tenths of an eV in a glass. The core is frozen but for the hole."], "members": [{"member": "+1.5%: a vacancy of O (built at O208), 0.3 Å into the Si from interface 1: O200, 3.4 Å from the defect's centre, with bonds to two Si", "HSE06": 0.03, "r²SCAN": 0.03, "PBEsol": 0.02}, {"member": "-1.5%: a vacancy of O (built at O208), 0.4 Å into the Si from interface 1: O200, 3.3 Å from the defect's centre, with bonds to two Si", "HSE06": 0.04, "r²SCAN": 0.04, "PBEsol": 0.03}, {"member": "0%: a vacancy of O (built at O208), 0.4 Å into the Si from interface 1: O200, 3.3 Å from the defect's centre, with bonds to two Si", "HSE06": 0.03, "r²SCAN": 0.03, "PBEsol": 0.03}], "agreement": {"margin": 0.1, "all methods": {"on_each_member's_sign": {"agree": 0, "disagree": 0, "too_close_to_tell": 3}, "on_each_pair's_order": {"agree": 0, "disagree": 0, "too_close_to_tell": 3}}, "r²SCAN against HSE06": {"on_each_member's_sign": {"agree": 0, "disagree": 0, "too_close_to_tell": 3}, "on_each_pair's_order": {"agree": 0, "disagree": 0, "too_close_to_tell": 3}, "mean_difference": 0.0, "mean_absolute_difference_as_percent_of_the_mean_size": null, "mean_absolute_difference_in_changes_between_members_as_percent_of_their_mean_size": null}, "PBEsol against HSE06": {"on_each_member's_sign": {"agree": 0, "disagree": 0, "too_close_to_tell": 3}, "on_each_pair's_order": {"agree": 0, "disagree": 0, "too_close_to_tell": 3}, "mean_difference": -0.00667, "mean_absolute_difference_as_percent_of_the_mean_size": null, "mean_absolute_difference_in_changes_between_members_as_percent_of_their_mean_size": null}}}, {"quantity": "the change that the defect makes in an atom's Si 2p binding energy, in eV, with the defect in charge 0", "methods_and_checks": ["XPS binding energies by ΔSCF in VASP 6.6.1, with plane waves to 420 eV and PAW potentials, in the screened hybrid HSE06, the meta-GGA r²SCAN and the GGA PBEsol, each self-consistent. A binding energy is the total energy with one core electron taken from one atom, less the ground state's, with the atoms held. The valence electrons relax about the hole. The hole is spherical and has no spin, and the other core electrons are frozen, so there are no multiplets, spin–orbit splittings, satellites or widths. The structures were relaxed beforehand in our DFT code's HSE06. The runs have the one k-point (¼, ¼, ¼). The electron leaves the cell, and the hole's periodic images are removed by this study's own solution of Komsa and Pasquarello's model, with the layers' calculated optical permittivities. That leaves a lone hole at its nearest interface, with the thick layer on each side going on for ever, and with any layer of under 8.5 Å between them as it is. No layer has free carriers. The defect has the lowest form that a search found near its site, from starts that were built by rule or proposed by learned potentials. It's named as it was built, and its bonds show what it became. Only a few of the added and near atoms have a hole. Most near ones were picked for a bond to an added atom or for the largest change of their potential in our DFT code, so they aren't typical. Each charge has the spin that a search for lower electronic states found in our DFT code, and keeps it with the hole. Of the charges that stayed at the defect, those given are up to three that HSE06 has lowest as the Fermi level crosses the gap of Si, with the one at its top, and the neutral one of a bare O vacancy. None under −4 was tried, and those over +4 only for some impurities and added protons. The defect's own images are removed by that model too, with static permittivities, and its cell is lined up with the clean stack at the far atoms. Each binding energy is calculated as a difference from the same line in a gas, and put on an absolute scale by the measured Si 2p at 107.3 eV in SiH₄ (as given in Ozaki, arXiv:1607.05544, 2016). A shift uses no measured value. The valence edge of Si is its bulk's, at the layer's middle in the clean stack, in each functional's own bands, and a crystal's includes spin–orbit coupling. Its distance from this cell's last filled level is our DFT code's, with r²SCAN's for PBEsol. A measurement from the Fermi level is higher by that level's height over the edge. Against measurements, this study's HSE06 values (r²SCAN's at metals) were off on average by 0.32 eV (28.4%) in 55 shifts of atoms at interfaces or defects (with the right sign in 50 of the 51 of 0.3 eV or more), 0.33 eV (12.1%) in 16 shifts between layers (with the right sign in 16 of the 16 of 0.3 eV or more) and 0.42 eV (42% of a typical shift of 1 eV) in 38 lines counted from another element's or from a metal's Fermi level. Our marks are 25% with nine right signs in ten for each of the first two groups, and 0.5 eV for the third. By those, the first misses. Without GeO₂'s values, whose miss led us to change Ge's PAW file, the first group was 0.29 eV (26.6%) off, and the first misses. 49 more measured values have no calculated one. A measured peak's assignment to a bonding is itself often inferred, and some were measured on another shell, as Ga's and Ge's 3d. Of the shifts in the first two groups, Si's 36 were 0.20 eV (10.8%) off. As a test of the frozen core, HSE06's shifts between gas molecules were set against all-electron ΔSCF in PySCF: Si 2p was, on average over 5 shifts, 0.26 eV (12%) too large. Each value is one atom's, in one small model, and atoms of one bonding differ by a few tenths of an eV in a glass. The core is frozen but for the hole."], "members": [{"member": "+1.5%: a vacancy of O (built at O208), 0.3 Å into the Si from interface 1: Si98, 1.4 Å from the defect's centre, with bonds to two Si and one O", "HSE06": -0.61, "r²SCAN": -0.66, "PBEsol": -0.58}, {"member": "+1.5%: a vacancy of O (built at O208), 0.3 Å into the Si from interface 1: Si99, 1.5 Å from the defect's centre, with bonds to two Si and one O", "HSE06": -0.65, "r²SCAN": -0.69, "PBEsol": -0.6}, {"member": "-1.5%: a vacancy of O (built at O208), 0.4 Å into the Si from interface 1: Si98, 1.3 Å from the defect's centre, with bonds to three Si and one O", "HSE06": -0.51, "r²SCAN": -0.55, "PBEsol": -0.48}, {"member": "-1.5%: a vacancy of O (built at O208), 0.4 Å into the Si from interface 1: Si99, 1.4 Å from the defect's centre, with bonds to three Si and one O", "HSE06": -0.55, "r²SCAN": -0.6, "PBEsol": -0.52}, {"member": "0%: a vacancy of O (built at O208), 0.4 Å into the Si from interface 1: Si98, 1.4 Å from the defect's centre, with bonds to three Si and one O", "HSE06": -0.55, "r²SCAN": -0.6, "PBEsol": -0.52}, {"member": "0%: a vacancy of O (built at O208), 0.4 Å into the Si from interface 1: Si99, 1.4 Å from the defect's centre, with bonds to three Si and one O", "HSE06": -0.59, "r²SCAN": -0.63, "PBEsol": -0.55}], "agreement": {"margin": 0.1, "all methods": {"on_each_member's_sign": {"agree": 6, "disagree": 0}, "on_each_pair's_order": {"agree": 1, "disagree": 0, "too_close_to_tell": 14}}, "r²SCAN against HSE06": {"on_each_member's_sign": {"agree": 6, "disagree": 0}, "on_each_pair's_order": {"agree": 1, "disagree": 0, "too_close_to_tell": 14}, "mean_difference": -0.045, "mean_absolute_difference_as_percent_of_the_mean_size": 7.8, "mean_absolute_difference_in_changes_between_members_as_percent_of_their_mean_size": null}, "PBEsol against HSE06": {"on_each_member's_sign": {"agree": 6, "disagree": 0}, "on_each_pair's_order": {"agree": 1, "disagree": 0, "too_close_to_tell": 14}, "mean_difference": 0.035, "mean_absolute_difference_as_percent_of_the_mean_size": 6.1, "mean_absolute_difference_in_changes_between_members_as_percent_of_their_mean_size": null}}}]}